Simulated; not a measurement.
{"formula": "Hf4GaGe7", "space_group": "I-4m2", "property": "relaxed structure and formation energy", "method": {"name": "r²SCAN", "program": "dft", "known_error": "On alloys and other crystals with few anions or none in our tests, it missed measured formation enthalpies by 0.05 eV per atom and volumes by 1.5% on average. Its competing phases and elements may have used any of our builds. Put on one zero, their energies agreed within 0.13 meV per atom in nine of ten, but about one magnetic run in fifty ended in another state."}, "notes": ["A learned potential took the relaxation's first steps, and DFT finished it. No distortion of lower symmetry was looked for, except any that an order of spins or orbitals brings, so the crystal may be unstable against one.", "The values with spin–orbit coupling rest on a further run, with no atom moved. All the others leave it out.", "The hull is built from a list of measured and predicted phases of these elements, in the same method. Most of those were relaxed by a learned potential and then loosely by DFT, which in a few left the potential's cell as it was.", "In our tests the cohesive energies of 22 transition metals missed by 0.4 eV per atom on average, and a compound carries its elements' errors in proportion.", "The states at the Fermi level are averaged over about 0.1 eV.", "A label such as Hf1 counts that element's sites, in the structure's order.", "The formation energy is relative to hcp Hf, α-Ga and diamond Ge.", "Our list of phases has no other structure of this formula, so none was compared."], "values": {"formation_energy_eV_per_atom": -0.499, "energy_above_hull_meV_per_atom": 0, "cohesive_energy_eV_per_atom": 5.12, "band_gap_eV": 0.0, "states_at_fermi_level_per_eV_per_atom": 0.23, "unenhanced_sommerfeld_coefficient_mJ_per_K2_per_mol_of_atoms": 0.55, "density_g_per_cm3": 10.12, "volume_Å3_per_atom": 17.66, "magnetic_order": "none", "formation_energy_with_spin_orbit_eV_per_atom": -0.499, "band_gap_with_spin_orbit_eV": 0.0, "states_at_fermi_level_with_spin_orbit_per_eV_per_atom": 0.23, "dimensions_of_bonding": 3, "is_polar": false, "nearest_neighbours_Å": {"Ge–Ge": 2.62, "Ga–Ge": 2.66, "Hf–Ge": 2.73}, "neighbours": {"Hf1": "10 Ge (4 at 2.76, 4 at 2.86 and 2 at 3.16 Å) and 2 Hf at 3.64 Å", "Hf2": "8 Ge (4 at 2.73, 2 at 2.89 and 2 at 3.04 Å), 2 Ga at 2.89 Å and 2 Hf at 3.64 Å", "Ga": "4 Ge at 2.66 Å and 4 Hf at 2.89 Å", "Ge1": "4 Ga at 2.66 Å and 4 Hf at 2.89 Å", "Ge2 and Ge3": "4 Ge at 2.66 Å and 4 Hf at 2.86 Å", "Ge4": "2 Ge at 2.62 Å and 6 Hf (4 at 2.76 and 2 at 3.04 Å)", "Ge5": "2 Ge at 2.62 Å and 6 Hf (4 at 2.73 and 2 at 3.16 Å)"}, "shortest_distances_of_other_pairs_Å": {"Ga–Ga": 3.77}, "lowest_mixture_of_other_formulas": [{"formula": "Hf3GaGe5", "space_group": "Amm2", "share_of_atoms": 0.75, "formation_energy_eV_per_atom": -0.503, "structure_is_by_analogy": true}, {"formula": "HfGe2", "space_group": "Cmcm", "share_of_atoms": 0.25, "formation_energy_eV_per_atom": -0.479, "structure_is_from": "the Materials Project"}], "energy_above_that_mixture_meV_per_atom": -2}, "structure": {"cell": {"a": 3.768, "c": 29.854}, "sites": [["Hf", "4e", 0, 0, 0.1779], ["Hf", "4f", 0, 0.5, 0.0735], ["Ga", "2a", 0, 0, 0], ["Ge", "2b", 0, 0, 0.5], ["Ge", "2c", 0, 0.5, 0.25], ["Ge", "2d", 0, 0.5, 0.75], ["Ge", "4e", 0, 0, 0.3463], ["Ge", "4f", 0, 0.5, 0.5928]], "relaxed_in": "r²SCAN", "before_relaxation": {"source": "a guess, made by putting other elements into another crystal's structure, and relaxing or resizing it with learned potentials", "space_group": "I-4m2", "cell": {"a": 3.767, "c": 29.797}, "sites": [["Hf", "4e", 0, 0, 0.178], ["Hf", "4f", 0, 0.5, 0.0739], ["Ga", "2a", 0, 0, 0], ["Ge", "2b", 0, 0, 0.5], ["Ge", "2c", 0, 0.5, 0.25], ["Ge", "2d", 0, 0.5, 0.75], ["Ge", "4e", 0, 0, 0.3473], ["Ge", "4f", 0, 0.5, 0.592]]}}, "notes_on_the_results": {"notes": ["The relaxed crystal is itself among the listed phases, one built by analogy with a form of Ti₄AlGe₇.", "No lower state came from starting with parallel spins."]}, "run_times": {"relaxation_and_ground_state": ["The learned potential PET-MAD, first guess at the structure, which DFT may not use (12 atoms): 9 s on 4 vCPUs (Intel Xeon).", "r²SCAN single point, 5 runs (12 atoms): from 16 s (49 k-points, spin-polarised) to 30 s (400 k-points) on 4 vCPUs (AMD EPYC), summing to 2.0 min.", "r²SCAN relaxation (12 atoms, 200 k-points, 5 steps): 14 s on 16 vCPUs (AMD EPYC).", "r²SCAN single point with band energies (12 atoms, 256 k-points, bands at 151 k-points): 18 s on 16 vCPUs (AMD EPYC).", "r²SCAN single point with density of states (12 atoms, 81 k-points, 648-point k-mesh for the density of states): 30 s on 4 vCPUs (AMD EPYC).", "r²SCAN+SOC single point with density of states (12 atoms, 81 k-points, 648-point k-mesh for the density of states): 34 s on 16 vCPUs (AMD EPYC).", "Together these used 28 vCPU-minutes."]}}